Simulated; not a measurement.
{"formula": "LiTl3Zr2S6", "space_group": "C2/m", "property": "Bader charges", "method": {"name": "r²SCAN, with Bader's analysis of the density", "program": "our DFT code", "known_error": "In our tests on over 100 crystals, our DFT code's and VASP's mean charges of an element differed by 0.01 e in the median, and by about 0.3 e at most, in perchlorates, where our DFT code's match a calculation with all the electrons."}, "notes": ["A Bader charge is not an oxidation state: in a salt it's usually smaller, and in an alloy it also counts how the atoms share the space.", "Our own script averages the atoms' charges, and gives any maximum of the density on a bond between two like atoms of a non-metal or metalloid to those atoms.", "The values leave out spin–orbit coupling.", "The remaining notes are on the crystal's structure and ground state.", "The gap in r²SCAN is typically 20 to 30% too narrow, by our tests.", "With spin–orbit coupling a gap in r²SCAN is usually too narrow, so it needn't be nearer the real one than the gap without."], "structure": {"cell": {"a": 6.601, "b": 11.454, "c": 7.753, "beta": 106.16}, "sites": [["Li", "2a", 0, 0, 0], ["Tl", "2d", 0, 0.5, 0.5], ["Tl", "4h", 0, 0.1604, 0.5], ["Zr", "4g", 0, 0.3335, 0], ["S", "4i", 0.2856, 0, 0.813], ["S", "8j", 0.241, 0.1765, 0.1955]], "relaxed_in": "r²SCAN", "starting_structure": "a calculated one from the Alexandria database"}, "values": {"mean_charges_e": {"Li": 0.91, "Tl": 0.63, "Zr": 2.2, "S": -1.2}, "mean_basin_volumes_Å3": {"Li": 4.0, "Tl": 27.8, "Zr": 12.6, "S": 28.2}}, "ground_state": {"method": "r²SCAN", "program": "our DFT code", "energy_above_hull_meV_per_atom": 9, "magnetic_order": "none"}, "run_times": {"this_property": ["Our DFT code, r²SCAN single point with Bader charges (12 atoms, 180 k-points): 7 s on 16 vCPUs (Intel Xeon)."]}}